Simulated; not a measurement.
{"formula": "SrZn2(AsO4)2", "space_group": "P2_1/c", "property": "point defect", "of": {"defect": "Sr vacancy"}, "method": {"name": "HSE06 supercell at one k-point, with the atoms held where r²SCAN left them after a search in PBEsol, and corrected for its size", "program": "VASP 6.6.1, with our DFT code for the band gap and the permittivities, and pydefect 0.10.1 for the correction", "known_error": "This sort of defect wasn't checked systematically, but donors' levels deeper than 0.1 eV were 0.3 eV from measured ones on average, and anion vacancies' 0.5 eV; it binds localised holes less deeply than our study in r²SCAN, by up to 2 eV in the widest gaps."}, "notes": ["Charges from +2 to −2 were calculated, in a supercell of 104 atoms whose images lie 12.4 Å apart. There, at one mean-value k-point, away from Γ, VASP relaxed 45 defect structures with PBEsol, and then, with r²SCAN, the best at each charge that the defect held. A relaxation stops, often at its first step in the second functional, once it is predicted to gain under 4 meV more in the first or 8 meV in the second, and that gain is counted. One that runs out of steps may have up to 50 meV left. The size correction (after Kumagai and Oba) uses a static permittivity of 7.1 to 7.6 by axis.", "At a charge of 0 or above, the vacancy's holes can bond the anions around it in many ways. So further starting structures brought those anions together, or moved one towards the empty site. The most promising new structures, if any, were also relaxed in r²SCAN, and count where it finds them clearly lower. A still lower one isn't ruled out.", "Only the nearest neighbours are listed, so longer bonds may be left out.", "The remaining notes are on the crystal's structure and ground state.", "The gap in r²SCAN is typically 20 to 30% too narrow, by our tests."], "caution": "Some of these results are doubtful; see the notes after them.", "values": {"host_band_gap_eV": 5.08, "stable_charges": [2, 0, -2], "further_charges_may_be_stable": true, "transition_levels": [{"charges": "+2/0", "above_valence_band_eV": 0.78, "below_conduction_band_eV": 4.3}, {"charges": "0/-2", "above_valence_band_eV": 1.5, "below_conduction_band_eV": 3.57}]}, "structure": {"cell": {"a": 8.597, "b": 9.753, "c": 9.278, "beta": 92.06}, "sites": [["Sr", "4e", 0.2487, 0.0834, 0.1149], ["Zn", "4e", 0.0769, 0.6851, 0.0485], ["Zn", "4e", 0.4276, 0.0735, 0.7217], ["As", "4e", 0.0595, 0.0827, 0.7512], ["As", "4e", 0.4503, 0.7033, 0.062], ["O", "4e", 0.0195, 0.0647, 0.312], ["O", "4e", 0.0607, 0.6255, 0.6151], ["O", "4e", 0.0693, 0.2002, 0.6189], ["O", "4e", 0.2382, 0.0664, 0.8324], ["O", "4e", 0.2832, 0.6322, 0.0002], ["O", "4e", 0.4164, 0.2056, 0.5677], ["O", "4e", 0.4283, 0.6331, 0.6186], ["O", "4e", 0.4746, 0.1037, 0.3025]], "relaxed_in": "r²SCAN", "starting_structure": "a measured one from the Crystallography Open Database"}, "ground_state": {"method": "r²SCAN", "program": "our DFT code", "energy_above_hull_meV_per_atom": 0, "magnetic_order": "none"}, "notes_on_the_results": {"notes": ["VASP then ran HSE06 on five of the defect's structures and on the perfect cell, with the atoms held. Those are the states that were stable in r²SCAN or might become so, and the hybrid hasn't tested any other charge. The valence-band top is the perfect cell's highest level, moved by r²SCAN's step from its k-point to the true top, and the gap of 5.1 eV is HSE06's by our DFT code.", "As the Fermi level rises through the gap, the defect's charge goes from +2 to 0, then −2. (+2/0) lies 0.78 eV above the valence-band top and 4.30 eV below the conduction-band bottom. It takes more than one electron at once (negative U), and there the charge +1 lies 0.22 eV higher. (0/−2) lies 1.50 eV above the valence-band top and 3.57 eV below the conduction-band bottom. It takes more than one electron at once, but there the charge −1 lies 0.04 eV higher, so near that a negative U isn't shown.", "Counting from the valence-band top, the study from r²SCAN's energies, in the same gap, has (+2/0) at 0.72 eV; (0/−1) unsettled at 0.73 eV; (−1/−2) at 2.18 eV. That study's energy at a charge of −1 isn't plain r²SCAN's, whose self-interaction tends to spread a carrier. The trapped hole's energy is taken from its orbital, as calculated in the same structure without that carrier.", "At a charge of −2, its 7 nearest O (at first 2.56 to 2.74 Å away) move by 0.1 to 0.4 Å outwards. At a charge of 0, its 7 nearest O (at first 2.56 to 2.74 Å away) move by up to 0.2 Å outwards, and two O have formed a bond of 1.52 Å. At a charge of +2, one O atom nearby moves 1.4 Å towards the site, and then has 1 As at 1.68 Å, while 2 other O atoms move 1.0 to 1.1 Å, and 4 atoms have between them formed 2 O–O bonds of 1.51 Å.", "At a charge of 0, HSE06 leaves a force of 1.5 eV/Å, net of any in the perfect cell, on an atom, so that state might gain up to some tenths of an eV by relaxing. With self-interaction taken out, the study in r²SCAN traps a hole 2.18 eV from the valence-band top, at a charge of −1. Methods can differ by half an eV or more on such a carrier, even on one structure.", "The study in r²SCAN has these doubts, which the hybrid hasn't tested. With the Fermi level at the valence-band top, Zn on Sr's site and a distant vacancy of Zn together cost 1.5 eV less, so there this vacancy may turn into such a pair.", "In the study in r²SCAN, the last hole at a charge of +2 is bound hardly more deeply, if at all, than one that traps itself in the perfect crystal, which gains 0.87 eV with its self-interaction avoided. So it may belong or pass to the host, and that charge may not be stable. HSE06 often makes so wide a gap too narrow, by a few tenths of an eV or, in the widest, by over 2 eV, so levels may lie further from one edge or both than is given, and one just inside the true gap may be missed."]}, "run_times": {"this_property": ["Our DFT code, r²SCAN single point (52 atoms, 16 k-points): 14 s on 16 vCPUs (AMD EPYC).", "Our DFT code, HSE06 single point (52 atoms, 8 k-points): 3.6 min on 32 vCPUs (AMD EPYC).", "Our DFT code, r²SCAN single point with band energies (52 atoms, 36 k-points, bands at 4 k-points): 24 s on 16 vCPUs (AMD EPYC).", "Our DFT code, r²SCAN DFPT Γ-point phonons, permittivity and Born charges with their ground state (52 atoms, 16 k-points, further k-points of its own for the field's response): 5.8 min on 16 vCPUs (AMD EPYC).", "pydefect, finite-size charge corrections, 43 runs: 2 to 4 s each on 4 vCPUs, summing to 1.9 min.", "Its runs, timed or not, include those on the perfect crystal, and the semilocal search for the defect's structures."]}}